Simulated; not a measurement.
{"formula": "PtCu5Ga2", "space_group": "Pbam", "property": "plasma frequency and Fermi velocity", "method": {"name": "r²SCAN", "program": "The DFT code and BoltzTraP2 26.3.1", "known_error": "In our tests on 28 metals, its plasma frequencies missed the measured ones by 13% in the median and were mostly too high, most of all in the magnets Fe and FeSn, at 1.7 and 2.6 times the measured."}, "notes": ["BoltzTraP2 interpolated the bands from 1190 irreducible k-points. The sums over the Fermi surface are at 300 K, without spin–orbit coupling. The plasma frequency is Drude's, unscreened. All electrons are taken to have one mean free path λ, which isn't calculated. Correlations that make electrons heavier are left out."], "values": {"plasma_frequency_eV": 5.68, "rms_fermi_velocity_1e5_m_per_s": 6.96, "resistivity_times_mean_free_path_1e-16_ohm_m2": 11.4, "lowest_plasma_frequency_eV": 5.46, "highest_plasma_frequency_eV": 5.79, "resistivity_times_mean_free_path_along_best_axis_1e-16_ohm_m2": 11.2, "resistivity_times_mean_free_path_along_worst_axis_1e-16_ohm_m2": 11.7}, "structure": {"cell": {"a": 5.234, "b": 10.536, "c": 3.679}, "sites": [["Pt", "2a", 0, 0, 0], ["Cu", "2c", 0, 0.5, 0], ["Cu", "4g", 0.0085, 0.2549, 0], ["Cu", "4h", 0.2374, 0.6326, 0.5], ["Ga", "4h", 0.2443, 0.8758, 0.5]], "relaxed_in": "r²SCAN", "starting_structure": "a calculated one from the Alexandria database"}, "ground_state": {"method": "r²SCAN", "program": "dft", "energy_above_hull_meV_per_atom": 24, "magnetic_order": "none"}, "notes_on_the_results": {"notes": ["The plasma frequency is 5.79 eV along b, 5.77 along c and 5.46 along a, with a root mean square of 5.68. On their own k-mesh, these sums have 0.32 states per eV and atom at the Fermi level.", "The resistivity times λ is 11.2 × 10⁻¹⁶ Ω m² along b, 11.3 along c and 11.7 along a, with a harmonic mean of 11.4."]}, "run_times": {"this_property": ["r²SCAN single point with band energies, 8 runs (16 atoms, 216 k-points): from 23 s (bands at 80 k-points) to 63 s (bands at 320 k-points) on 16 vCPUs, summing to 5.7 min.", "BoltzTraP2, band interpolation and Boltzmann transport, 4 runs (16 atoms, 8 bands): from 12 s (80 irreducible k-points) to 20 s (1,190 irreducible k-points) on 4 vCPUs (AMD EPYC), summing to 59 s.", "Together these used 95 vCPU-minutes."]}}